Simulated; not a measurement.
{"formula": "Y2AgGa3", "space_group": "P6_3/mmc", "property": "optical response and colour of a metal", "method": {"name": "r²SCAN", "program": "dft", "known_error": "In our tests on 21 metals, its reflectance near 633 nm missed the measured one by 4 percentage points in the median, but by 19 to 28 in copper, TiN and AuAl₂, and in an earlier test by 38 in VN."}, "notes": ["The spectrum is that of independent particles, without local fields or spin–orbit coupling. The free electrons' damping isn't calculated, but taken as 0.1 eV. The transitions between bands are smeared by 0.1 eV, and their lifetimes, which would smooth peaks and dips, are left out.", "A reflectance is a flat surface's at normal incidence, and the colour is that of its mirror reflection in daylight. They and ε are means over polarisations. The film is free-standing and has that mean ε, and the sunlight is AM1.5G. The sphere is far smaller than the wavelength, and a value for a range is a mean over photon energy.", "The lowest plasmon is taken as the first energy at which ε₁ rises through zero with an ε₂ under 2, or under 5 if that zero is sharp. The strongest peak of energy loss can lie far higher. Over 8 eV ε₁ often grazes zero, so the plasmon can be many eV wide, and another zero could have counted. Its energy hasn't been tested against measurement."], "caution": "The crystal's structure or ground state is in some doubt; see the notes after the results.", "structure": {"cell": {"a": 8.844, "c": 7.353}, "sites": [["Y", "2b", 0, 0, 0.25], ["Y", "6h", 0.4959, 0.9918, 0.25], ["Ag", "4f", "1/3", "2/3", 0.5386], ["Ga", "12k", 0.1656, 0.3312, 0.4792]], "relaxed_in": "r²SCAN", "starting_structure": "a guess, made by putting other elements into another crystal's structure, and relaxing or resizing it with learned potentials"}, "values": {"unscreened_plasma_energy_of_free_electrons_eV": 2.19, "least_unscreened_plasma_energy_over_polarisations_eV": 1.99, "polarisation_of_plasmon_and_onset": "across c", "lowest_plasmon_eV": 13.55, "interband_onset_eV": null, "reflectance_percent": {"450 nm": 49, "550 nm": 49, "633 nm": 54, "650 nm": 55}, "permittivity_at_633_nm": {"ε1": -2.1, "ε2": 17}, "interband_ε2": {"0.5 eV": 56, "0.75 eV": 25, "1 eV": 34, "1.25 eV": 34, "1.5 eV": 32, "2 eV": 17, "3 eV": 13, "5 eV": 8.0}, "plasmonic_quality_−ε1/ε2_at_633_nm": 0.12, "colour_CIELAB": {"L*": 76, "a*": 2, "b*": 1, "C*": 3}, "sunlight_absorbed_by_an_opaque_piece_percent": 45, "daylight_through_a_10_nm_film_percent": 28, "width_of_hyperbolic_range_eV": 0.0, "absorption_of_a_small_sphere_in_water_um2_per_um3": {"400 to 700 nm": 16, "700 to 1350 nm": 4.3}, "mean_interband_ε2_from_800_to_2500_nm": 34}, "ground_state": {"method": "r²SCAN", "program": "dft", "energy_above_hull_meV_per_atom": 13, "magnetic_order": "none"}, "notes_on_the_results": {"notes": ["The free electrons' plasma energy is 2.19 eV (2.3 across c and 2.0 along c). The plasmon is given for light polarised across c, where the crystal conducts best. That polarisation's ε₁ first rises through zero at 0.76 eV, but with an ε₂ of 18 that is too damped to count as a plasmon. The lowest zero that is sharp, or has little loss, is the plasmon at 13.55 eV.", "For light polarised across c, the ε₂ of the transitions between bands is already over 1 at 0.3 eV, the lowest energy that is looked at, so no onset is given. A clear window, in which it stays under 1 just above the plasmon, is looked for only where the plasmon lies under 5 eV.", "At 633 nm, by axis, ε is 0.59 + 17i across c and −7.4 + 19i along c. Depending on the polarisation, it reflects 50% across c and 62% along c, a contrast of 12 points.", "The absorption of a small sphere of it in water has no strong, clear peak between 0.5 and 5 eV, but rises to 67 μm² per μm³ by 5 eV. The sphere's plasmon needs ε₁ near −3.5 and a small ε₂.", "From 1.91 eV to 3.77 eV, ε₁ is negative for one polarisation and positive for another, and that is the widest of several such stretches. But to count as hyperbolic it has to be larger in size than ε₂ in both, and no such range is 0.05 eV wide. Within that stretch it comes nearest at 2.52 eV, where ε is 4.3 + 15i across c and −6.3 + 14i along c.", "The remaining notes are on the crystal's structure and ground state.", "The crystal's relaxation moved far from the starting structure."]}, "run_times": {"this_property": ["r²SCAN single point with independent-particle optics (24 atoms, 150 k-points, 344 bands, k·p interpolation between the k-points): 5.8 min on 4 vCPUs (Intel Xeon)."]}}